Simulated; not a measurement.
{"formula": "Cs2AgBiBr6", "space_group": "Fm-3m", "property": "relaxed structure and ground state", "method": {"name": "PBE", "program": "VASP 6.6.1", "in_general": "The crystal is relaxed with density functional theory in VASP, a plane-wave PAW code, using PBE, a GGA functional, with spin. DFT starts from a learned potential's guess (PET-MAD or PET-OMat) where that lies near the starting structure, and from the starting structure too where the guess goes far. A few collinear magnetic orders are tried wherever a moment survives, and the relaxation keeps the starting symmetry unless such an order lowers it. All this is at 0 K, for perfectly ordered crystals, without zero-point energy, spin–orbit coupling, a Hubbard U or long-range dispersion forces. VASP gives the energies, forces and stresses, and our own optimiser moves the atoms and the cell, with the stress corrected for the finite cutoff.", "caveats": ["Spin–orbit coupling, which is left out, may narrow or close this gap. In our tests on 266 insulators with bismuth, pooled over methods from PBE and r²SCAN to hybrids and G₀W₀, it took 0.45 eV off the gap in the median, and up to 1.7."]}, "structure": {"cell": {"a": 11.475}, "sites": [["Cs", "8c", 0.25, 0.25, 0.25], ["Ag", "4a", 0, 0, 0], ["Bi", "4b", 0.5, 0.5, 0.5], ["Br", "24e", 0.2486, 0, 0]], "relaxed_in": "PBE", "starting_structure": "a calculated one from the Materials Project", "before_relaxation": {"space_group": "Fm-3m", "cell": {"a": 11.488}, "sites": [["Cs", "8c", 0.25, 0.25, 0.25], ["Ag", "4a", 0, 0, 0], ["Bi", "4b", 0.5, 0.5, 0.5], ["Br", "24e", 0.2492, 0, 0]]}}, "values": {"volume_Å3_per_atom": 37.78, "density_g_per_cm3": 4.67, "formation_energy_eV_per_atom": -1.145, "band_gap_eV": 1.32, "least_direct_gap_eV": 2.28, "magnetic_order": "none"}, "notes_on_the_results": {"notes": ["Relaxed Cs₂AgBiBr₆: space group Fm-3m, 10 atoms in the primitive cell, 37.78 Å³ per atom, 4.67 g/cm³", "Neighbours: Cs has 12 Br at 4.06 Å [CsBr₁₂ cuboctahedron]. Ag has 6 Br at 2.85 Å [AgBr₆ octahedron]. Bi has 6 Br at 2.88 Å [BiBr₆ octahedron]. Br has 1 Ag at 2.85 Å, 1 Bi at 2.88 Å (Ag–Br–Bi 180°) and 4 Cs at 4.06 Å.", "Formation energy: −1.145 eV per atom, from bcc Cs (space group Im-3m), fcc Ag (space group Fm-3m), rhombohedral Bi (space group R-3m) and solid Br₂ (space group Cmce).", "Magnetism: no moments survive from a start with parallel spins.", "Band gap (PBE): 1.32 eV, indirect, from X to L. The least direct gap is 2.28 eV, at a point near k = (0.66, 0.53, 0.29). Spin–orbit coupling, which is left out, may narrow or close this gap. In our tests on 266 insulators with bismuth, pooled over methods from PBE and r²SCAN to hybrids and G₀W₀, it took 0.45 eV off the gap in the median, and up to 1.7. Here k is in the reciprocal axes of the conventional cell."]}, "run_times": {"this_calculation": ["VASP, PBE single point (10 atoms, 16 k-points, spin-polarised, light settings): 30 s on 16 vCPUs (Intel Xeon).", "The learned potential PET-OMat, finite-difference Hessian to precondition DFT's relaxation, 2 runs (10 atoms): 11 to 12 s each on 4 vCPUs.", "VASP, PBE relaxation, 2 runs (10 atoms): 70 s (4×4×4 k-mesh, 3 steps) and 74 s (16 k-points, 4 steps) on 16 vCPUs.", "VASP, PBE single point with band energies (10 atoms, 3×3×3 k-mesh, bands at 90 k-points): 3.1 min on 16 vCPUs (AMD EPYC).", "Together these used 97 vCPU-minutes."]}}